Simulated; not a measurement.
{"formula": "Cs2NaInBi2", "space_group": "Ibam", "property": "relaxed structure and formation energy", "method": {"name": "r²SCAN+rVV10", "program": "dft"}, "notes": ["A learned potential took the relaxation's first steps, and DFT finished it. No distortion of lower symmetry was looked for, except any that an order of spins or orbitals brings, so the crystal may be unstable against one.", "The values with spin–orbit coupling rest on a further run, with no atom moved. All the others leave it out.", "The hull is built from a list of measured and predicted phases of these elements, in the same method. Most of those were relaxed by a learned potential and then loosely by DFT, which in a few left the potential's cell as it was.", "Without spin–orbit coupling, which lowers free atoms of Tl, Pb, Bi and Po, the cohesive energy is too high.", "The formation energy is relative to bcc Cs, bcc Na, fcc In and rhombohedral Bi.", "Our list of phases has no other structure of this formula, so none was compared.", "Its two gaps alone don't show whether spin–orbit coupling has inverted the bands.", "Without spin–orbit coupling, the gap in r²SCAN+rVV10 of a compound of Pb, Bi or Po can be far wider than the real one, as it is in PbTe and Bi₂Te₃.", "With spin–orbit coupling a gap in r²SCAN+rVV10 is usually too narrow, unless the bands are inverted, so it needn't be nearer the real one than the gap without."], "caution": "Some of these results are doubtful; see the notes after them.", "structure": {"cell": {"a": 7.504, "b": 17.389, "c": 7.456}, "sites": [["Cs", "8j", 0.2362, 0.17, 0], ["Na", "4a", 0, 0, 0.25], ["In", "4b", 0.5, 0, 0.25], ["Bi", "8j", 0.2207, 0.4041, 0]], "relaxed_in": "r²SCAN+rVV10", "before_relaxation": {"source": "a calculated one from the Alexandria database", "space_group": "Ibam", "cell": {"a": 7.626, "b": 17.834, "c": 7.597}, "sites": [["Cs", "8j", 0.239, 0.1683, 0], ["Na", "4a", 0, 0, 0.25], ["In", "4b", 0.5, 0, 0.25], ["Bi", "8j", 0.2201, 0.4044, 0]]}}, "values": {"formation_energy_eV_per_atom": -0.569, "energy_above_hull_meV_per_atom": 0, "cohesive_energy_eV_per_atom": 2.31, "band_gap_eV": 0.65, "gap_is_direct": false, "least_direct_gap_eV": 0.74, "density_g_per_cm3": 5.61, "volume_Å3_per_atom": 40.54, "magnetic_order": "none", "formation_energy_with_spin_orbit_eV_per_atom": -0.564, "band_gap_with_spin_orbit_eV": 0.16, "least_direct_gap_with_spin_orbit_eV": 0.27, "dimensions_of_bonding": 3, "is_polar": false, "nearest_neighbours_Å": {"In–Bi": 3.0, "Na–Bi": 3.26, "Cs–Bi": 3.86}, "neighbours": {"Cs": "5 Bi at 3.86 to 4.08 Å, 2 Na at 3.92 Å, 2 In at 4.02 Å and 4 Cs (2 at 4.66 and 2 at 4.67 Å) [1 more Bi at 4.64 Å]", "Na": "4 Bi at 3.26 Å, 2 Na at 3.73 Å, 2 In at 3.75 Å and 4 Cs at 3.92 Å", "In": "4 Bi at 3.00 Å, 2 In at 3.73 Å, 2 Na at 3.75 Å and 4 Cs at 4.02 Å", "Bi": "2 In at 3.00 Å, 2 Na at 3.26 Å and 5 Cs at 3.86 to 4.08 Å [1 more Cs at 4.64 Å]"}, "lowest_mixture_of_other_formulas": [{"formula": "Cs7In4Bi6", "space_group": "P-1", "share_of_atoms": 0.687, "formation_energy_eV_per_atom": -0.53, "structure_is_from": "the Materials Project"}, {"formula": "Na3Bi", "space_group": "P6_3/mmc", "share_of_atoms": 0.222, "formation_energy_eV_per_atom": -0.495, "structure_is_from": "the Materials Project"}, {"formula": "Cs6InBi3", "space_group": "P2_1/m", "share_of_atoms": 0.051, "formation_energy_eV_per_atom": -0.579, "structure_is_by_analogy": true}, {"formula": "CsBi", "space_group": "P2_1/c", "share_of_atoms": 0.04, "formation_energy_eV_per_atom": -0.541, "structure_is_from": "the Materials Project"}], "energy_above_that_mixture_meV_per_atom": -44}, "notes_on_the_results": {"notes": ["With a gap as narrow as this crystal's, r²SCAN+rVV10 can put the wrong valley lowest, as it does in Ge.", "The relaxed crystal is itself among the listed phases, one from Alexandria.", "No moments survive from a start with parallel spins.", "The band gap is indirect, from the zone-boundary point k = (0, 1, 0) to Γ. The least direct gap lies at Γ. Here k is in the reciprocal axes of the conventional cell."], "on_the_method": {"known_error": "On compounds with a large volume per atom in our tests, it missed measured formation enthalpies by 0.06 eV per atom and volumes by 1.7% on average. Its competing phases and elements may have used any of our builds. Put on one zero, their energies agreed within 0.13 meV per atom in nine of ten, but about one magnetic run in fifty ended in another state."}}, "run_times": {"relaxation_and_ground_state": ["The learned potential PET-MAD, first guess at the structure, which DFT may not use (12 atoms): 9 s on 4 vCPUs (Intel Xeon).", "r²SCAN+rVV10 single point, 2 runs (12 atoms): 12 s (32 k-points) and 21 s (3×3×3 k-mesh, spin-polarised) on 4 vCPUs (AMD EPYC).", "r²SCAN+rVV10 relaxation, 2 runs (12 atoms): 9 s (75 k-points, 2 steps) and 13 s (36 k-points, 6 steps) on 16 vCPUs (Intel Xeon).", "r²SCAN+rVV10 single point with band energies, 2 runs (12 atoms, 48 k-points): 5 s (bands at 16 k-points) and 10 s (bands at 77 k-points) on 16 vCPUs (AMD EPYC).", "r²SCAN+rVV10+SOC single point with band energies, 2 runs (12 atoms, 32 k-points): 39 s (bands at 11 k-points) and 49 s (with a search for the band edges over many further k-points) on 16 vCPUs (Intel Xeon).", "Together these used 36 vCPU-minutes."]}}